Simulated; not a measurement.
{"formula": "HfPdAs2", "space_group": "P4/nmm", "property": "Bader charges", "method": {"name": "r²SCAN, with Bader's analysis of the density", "program": "our DFT code", "known_error": "In our tests on over 100 crystals, our DFT code's and VASP's mean charges of an element differed by 0.01 e in the median, and by about 0.3 e at most, in perchlorates, where our DFT code's match a calculation with all the electrons."}, "notes": ["Sites are numbered by element in the order of the structure's list, and are given only where an element's atoms differ by 0.05 e or more.", "A Bader charge is not an oxidation state: in a salt it's usually smaller, and in an alloy it also counts how the atoms share the space.", "Our own script averages the atoms' charges, and gives any maximum of the density on a bond between two like atoms of a non-metal or metalloid to those atoms.", "Electrons between the atoms, as in an electride, count as an atom's unless the density has a maximum there.", "The values leave out spin–orbit coupling."], "values": {"mean_charges_e": {"Hf": 1.77, "Pd": -0.31, "As": -0.73}, "charges_of_unlike_sites_e": {"As1": -0.65, "As2": -0.81}, "mean_basin_volumes_Å3": {"Hf": 13.7, "Pd": 16.0, "As": 19.8}}, "structure": {"origin_choice": 2, "cell": {"a": 3.875, "c": 9.24}, "sites": [["Hf", "2c", 0.25, 0.25, 0.2719], ["Pd", "2a", 0.75, 0.25, 0], ["As", "2b", 0.75, 0.25, 0.5], ["As", "2c", 0.25, 0.25, 0.8119]], "relaxed_in": "r²SCAN", "starting_structure": "a calculated one from the Alexandria database"}, "ground_state": {"method": "r²SCAN", "program": "our DFT code", "energy_above_hull_meV_per_atom": 96, "magnetic_order": "none"}, "run_times": {"this_property": ["Our DFT code, r²SCAN single point with Bader charges (8 atoms, 648 k-points): 33 s on 4 vCPUs (Intel Xeon)."]}}